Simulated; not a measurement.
{"formula": "RbKReH9", "space_group": "Pnma", "property": "spin–orbit splittings at the band edges", "method": {"name": "r²SCAN with spin–orbit coupling", "program": "dft", "known_error": "In our tests on 11 semiconductors with no atom heavier than tellurium, r²SCAN's split-off energies were typically 5% under the measured ones (in Carrier and Wei, arXiv:cond-mat/0403409), while its gaps are usually too narrow, and its spin splittings have had only one test against measurement (Sakano et al., arXiv:1205.3005)."}, "notes": ["The bands, and so the gap, were made self-consistent with spin–orbit coupling, with no atom moved.", "The crystal has an inversion, which with time reversal keeps every level twofold, so no band's spins are split.", "Coordinates of k are in the reciprocal axes of the conventional cell.", "The remaining notes are on the crystal's structure and ground state.", "The gap in r²SCAN is typically 20 to 30% too narrow, by our tests."], "structure": {"cell": {"a": 9.423, "b": 5.678, "c": 11.677}, "sites": [["Rb", "4c", 0.1355, 0.25, 0.0706], ["K", "4c", 0.0422, 0.25, 0.6608], ["Re", "4c", 0.2396, 0.25, 0.3751], ["H", "4c", 0.0644, 0.25, 0.3546], ["H", "4c", 0.3154, 0.25, 0.5054], ["H", "4c", 0.3417, 0.25, 0.2584], ["H", "8d", 0.1341, 0.537, 0.8803], ["H", "8d", 0.1605, 0.0411, 0.4583], ["H", "8d", 0.1904, 0.0336, 0.2834]], "relaxed_in": "r²SCAN", "starting_structure": "a guess, made by putting other elements into another crystal's structure, and relaxing or resizing it with learned potentials"}, "values": {"r²SCAN_gap_without_the_coupling_eV": 5.55, "r²SCAN_gap_with_the_coupling_eV": 5.46, "valence_top_at": "near k = (0, 0.42, 0)", "conduction_bottom_at": "near k = (0.33, 0, 0)", "valence_spin_splitting_meV": 0, "valence_spin_splitting_coefficient_α_eV_Å": 0, "conduction_spin_splitting_meV": 0, "conduction_spin_splitting_coefficient_α_eV_Å": 0}, "ground_state": {"method": "r²SCAN", "program": "dft", "energy_above_hull_meV_per_atom": 10, "magnetic_order": "none"}, "notes_on_the_results": {"notes": ["Without the coupling, neither edge is a threefold level that lies clear of the other bands, so no split-off energy is given."]}, "run_times": {"this_property": ["r²SCAN+SOC single point with band energies (48 atoms, 16 k-points, with a search for the band edges over many further k-points): 20 s on 16 vCPUs (AMD EPYC)."]}}